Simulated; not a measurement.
{"formula": "KLiCdS2", "space_group": "C2/m", "property": "band gap", "method": {"name": "HSE06, without phonons or spin–orbit coupling, but for the values that name the coupling", "program": "dft", "known_error": "In our tests on 150 semiconductors to which it gave 1 to 4 eV, HSE06 missed the measured gap by 0.3 eV on average, and was up to about 1 eV too narrow in ionic ones."}, "caution": "The crystal's structure or ground state is in some doubt; see the notes after the results.", "structure": {"cell": {"a": 13.149, "b": 4.179, "c": 8.967, "beta": 98.66}, "sites": [["K", "4i", 0.1644, 0, 0.1648], ["Li", "4i", 0.1814, 0, 0.5583], ["Cd", "4i", 0.4461, 0, 0.3133], ["S", "4i", 0.1309, 0, 0.815], ["S", "4i", 0.3671, 0, 0.5727]], "relaxed_in": "r²SCAN+rVV10", "starting_structure": "a calculated one from the Alexandria database"}, "values": {"band_gap_eV": 3.03, "gap_type": "direct", "valence_top_at": "Γ", "conduction_bottom_at": "Γ", "least_direct_gap_eV": 3.03, "band_gap_with_spin_orbit_eV": 3.02}, "ground_state": {"method": "r²SCAN+rVV10", "program": "dft", "energy_above_hull_meV_per_atom": 34, "band_gap_eV": 2.42, "magnetic_order": "none"}, "notes_on_the_results": {"notes": ["The gap with spin–orbit coupling is HSE06's, less the 0.01 eV that the coupling takes from the gap in r²SCAN on this structure.", "The remaining notes are on the crystal's structure and ground state.", "The crystal lies 34 meV per atom above another structure of this formula, one from our own calculations in space group P2/m."]}, "run_times": {"this_property": ["HSE06 single point (10 atoms, 48 k-points): 18 s on 16 vCPUs (Intel Xeon).", "r²SCAN single point, 2 runs (10 atoms): 13 s (48 k-points) and 24 s (162 k-points) on 4 vCPUs (Intel Xeon).", "r²SCAN single point with band energies (10 atoms, 48 k-points, bands at 98 k-points): 12 s on 16 vCPUs (Intel Xeon).", "r²SCAN single point with band energies (10 atoms, 48 k-points, bands at 5 k-points): 10 s on 4 vCPUs (Intel Xeon).", "r²SCAN+SOC single point with band energies (10 atoms, 48 k-points, with a search for the band edges over many further k-points): 16 s on 16 vCPUs (Intel Xeon).", "Together these used 15 vCPU-minutes.", "Of these, the runs added for a study of the band edges with spin–orbit coupling (methods run: r²SCAN, r²SCAN+SOC) used 11 vCPU-minutes.", "A calculation may also rest on runs that weren't added for it."]}}